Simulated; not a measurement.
{"formula": "SrAg9Zn2", "space_group": "I4_1/amd", "property": "orbital make-up of the electronic states", "method": {"name": "r²SCAN, with Löwdin's projections of the states", "program": "our DFT code", "known_error": "In our tests on 61 crystals, our DFT code and VASP agreed within 0.05 eV on a centre and 1 point on a share nine times in ten, but another choice of orbitals often changes a share by 10 to 60% of itself, and typically moves a centre by 0.1 eV, or by 0.3 for an early metal's d and 0.7 for a metal's p."}, "notes": ["Our DFT code projects the states on free atoms' orbitals, made orthogonal by Löwdin's method, and our own script averages over energy, so counts and shares are approximate.", "A shell's centre is the mean energy of the middle 80% of its filled states, over all its element's atoms, and its marks are the means around their 10% and 90% points. Its count includes its share of the bonds, so a formally empty shell has one too.", "In our tests against measurement (in arXiv:1505.05245 and arXiv:2007.11150), r²SCAN put the d states of Zn and Cd 1.6 to 3.2 eV too high.", "Energies are from the Fermi level, and states are counted down to −12 eV, or −17 for Zn 3d. A shell may have gaps between its marks, so its centre is a mean and needn't be a level. Weight in a distant band can pull a mark far out, and the centre too.", "Densities of states are of both spins, and are converged to about 5%, except beside narrow peaks and in dips. Those at the Fermi level are averaged over about 0.1 eV, so beside a steep edge they take in its tail.", "The empty d shell of Sr is projected on for the shares, and not for the counts.", "The d shell of Sr is wide enough to take in part of the neighbours' states, so its weight at the Fermi level can be too high."], "caution": "Some of these results are doubtful; see the notes after them.", "structure": {"origin_choice": 2, "cell": {"a": 11.225, "c": 7.223}, "sites": [["Sr", "4a", 0, 0.75, 0.125], ["Ag", "4b", 0, 0.25, 0.375], ["Ag", "32i", 0.1221, 0.0472, 0.1855], ["Zn", "8d", 0, 0, 0.5]], "relaxed_in": "r²SCAN", "starting_structure": "a calculated one from the Alexandria database"}, "values": {"filled_shells": {"Ag 4d": {"electrons_per_atom": 9.9, "centre_eV": -4.96, "lower_mark_eV": -6.2, "upper_mark_eV": -3.8}, "Zn 3d": {"electrons_per_atom": 10.0, "centre_eV": -7.72, "lower_mark_eV": -7.8, "upper_mark_eV": -6.9}}, "states_at_the_fermi_level_per_eV_per_atom": 0.27, "mean_states_per_eV_per_atom_in_ranges_from_the_fermi_level": {"−1.5 to 0 eV": 0.28, "−0.3 to 0 eV": 0.31, "0 to 0.3 eV": 0.3, "0 to 1.5 eV": 0.38}, "shares_at_the_fermi_level_percent": {"Sr 4d": 16, "Ag 4d": 10, "the rest": 74}, "states_at_the_fermi_level_per_eV_per_atom_of_its_element": {"Sr 4d": 0.51, "Ag 4d": 0.035, "Zn 3d": 0.004}}, "ground_state": {"method": "r²SCAN", "program": "our DFT code", "energy_above_hull_meV_per_atom": 11, "magnetic_order": "none"}, "notes_on_the_results": {"notes": ["Within 1.5 eV of the Fermi level the density of states, per eV and atom and averaged over about 0.1 eV, is highest (0.48) at +1.10 eV. Within 1.5 eV of the Fermi level it is lowest (0.24) at −0.85 eV.", "The rest of the states lies in shells that aren't named, such as most elements' outer s, or in no orbital, as between the atoms. At the Fermi level it is so large that the named shells are a poor description. Most metals' empty p shells aren't projected on, so their neighbours' counts and shares take in part of that weight."]}, "run_times": {"this_property": ["Our DFT code, r²SCAN single point with density of states, 2 runs (24 atoms, 6×6×6 k-mesh, 11×11×11 k-mesh for the density of states): 94 s to 2.4 min each on 16 vCPUs.", "Of these, the runs added for the analysis of the shells (methods run: r²SCAN) used 38 vCPU-minutes.", "Of these, the runs added for the analysis of the Fermi level (methods run: r²SCAN) used 25 vCPU-minutes.", "A calculation may also rest on runs that weren't added for it."]}}